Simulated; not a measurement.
{"formula": "InNbO4", "space_group": "P2/c", "property": "band gap's change with temperature", "method": {"name": "the non-adiabatic theory of Allen, Heine and Cardona, with r²SCAN's electrons and harmonic phonons from displaced atoms in a supercell", "program": "VASP 6.6.1, with our DFT code for the Born charges and the electronic permittivity; UPET 0.3.1 for the learned potentials; phonopy 4.13.0 to test the phonons; and our own scripts for the force constants, the longest polar waves and Fröhlich's estimate", "known_error": "In our tests on tetrahedral group IV, III–V and II–VI semiconductors, 12 slopes near 300 K were typically 12% off measurement, mostly too gentle, and 15 zero-point shifts 40% off (most against the values in Miglio et al., arXiv:2011.12765), mostly too large in size, but other crystals may err far more: in LiH the method missed nearly all of the gap's measured fall from 0 to 300 K."}, "notes": ["Each shift, and each change of the cell, is from the static crystal, whose atoms are at rest. A band edge's shift is positive upward in energy. The edges' wave vectors are the ground state's, and a real or warm crystal may order its valleys otherwise. Excitons, spin–orbit coupling and the phonons' anharmonicity are left out.", "The phonons were calculated in one supercell, of 48 atoms and with one wave vector for its electrons, and interpolated to a mesh of 20×14×16, with a correction for longer polar waves.", "A broadening of the levels by 20 meV leaves the polar phonons' part of the slope unsure by about 20%, and usually too steep.", "Fröhlich's binding, αħω, is what the field of the polar phonons alone would give a carrier at its band edge, and is only for comparison. Its mass is the square of the mean of √m over directions and over the edge's bands, a polar phonon's energy from the edge.", "A band edge's k is in the reciprocal vectors of the cell that is given.", "The remaining notes are on the crystal's structure and ground state.", "In a wide-gap oxide of Ti, V, Nb, Ta, Mo or W, the gap in r²SCAN is typically 0 to 15% below the measured edge of absorption, by our tests."], "caution": "Some of these results are doubtful; see the notes after them.", "structure": {"cell": {"a": 4.858, "b": 5.798, "c": 5.153, "beta": 91.02}, "sites": [["In", "2e", 0, 0.1811, 0.25], ["Nb", "2f", 0.5, 0.6782, 0.25], ["O", "4g", 0.2403, 0.1188, 0.5985], ["O", "4g", 0.2851, 0.3974, 0.0615]], "relaxed_in": "r²SCAN", "starting_structure": "a measured one from the Crystallography Open Database"}, "values": {"slope_at_300_K_meV_per_K": null, "zero_point_shift_meV": null, "shift_at_300_K_meV": null, "change_from_0_to_300_K_meV": null, "band_gap_at_300_K_in_r²SCAN_eV": null, "by_vibrations_at_a_fixed_lattice": {"slope_at_300_K_meV_per_K": -0.63, "zero_point_shift_meV": -469, "shift_at_300_K_meV": -566}, "valence_edge_at_a_fixed_lattice": {"at": "a point near k = (0.31, 0, −0.26)", "slope_at_300_K_meV_per_K": 0.42, "zero_point_shift_meV": 266, "shift_at_300_K_meV": 334}, "conduction_edge_at_a_fixed_lattice": {"at": "a point near k = (0.16, 0, 0.49)", "slope_at_300_K_meV_per_K": -0.2, "zero_point_shift_meV": -203, "shift_at_300_K_meV": -233}, "frohlich_coupling": {"hole": 3.2, "electron": 2.4}, "frohlich_binding_meV": {"hole": 239, "electron": 181}, "frohlich_mass_m_e": {"hole": 2.2, "electron": 1.3}, "mean_electronic_permittivity": 4.8, "mean_static_permittivity": 19.5, "mean_polar_phonon_meV": 76, "mean_phonon_meV": 45, "rms_displacement_along_one_axis_pm": {"O": {"0 K": 5.5, "300 K": 8.0}, "Nb": {"0 K": 3.3, "300 K": 6.5}, "In": {"0 K": 3.3, "300 K": 6.9}}}, "ground_state": {"method": "r²SCAN", "program": "our DFT code", "energy_above_hull_meV_per_atom": 0, "band_gap_eV": 3.77, "magnetic_order": "none"}, "notes_on_the_results": {"notes": ["The crystal distorts, or has imaginary modes at rest or under a slight strain, in the learned potential PET-OMAD, which relaxes the structure in place of DFT.", "The thermal expansion is left out, since in the learned potential PET-MAD, which relaxes the structure in place of DFT, the crystal's phonons, averaged over its pulls and pushes, have an imaginary mode of 45i cm⁻¹.", "It may be unstable, or turn so under a slight strain, but a potential can also invent such a mode.", "Without the expansion there are no totals, and the values at a fixed lattice aren't those of a real crystal.", "Halving that mesh moves the shifts at 0 and 300 K by 2 and 2 meV, and the slope by 0.00 meV/K.", "Another valley lies close to the valence edge, and may shift differently.", "Another valley lies close to the conduction edge, and may shift differently.", "In VASP's runs for the vibrations, the gap between the wave vectors of the ground state's edges is 3.76 eV before any shift."]}, "run_times": {"this_property": ["Our DFT code, r²SCAN single point (12 atoms, 72 k-points): 4 s on 4 vCPUs (AMD EPYC 9R45).", "Our DFT code, r²SCAN DFPT permittivity and Born charges with their ground state (12 atoms, 72 k-points, further k-points of its own for the field's response): 17 s on 4 vCPUs (Intel Xeon 6975P-C).", "The learned potential PET-OMAD, relaxation, and quasi-harmonic phonons in supercells (12-atom unit cell): 2.7 min on 4 vCPUs (AMD EPYC).", "The learned potential PET-MAD, relaxation, and quasi-harmonic phonons in supercells (12-atom unit cell): 3.2 min on 4 vCPUs (AMD EPYC).", "Our DFT code, r²SCAN single point with band energies, 7 runs (12 atoms, 72 k-points): from 6 s (bands at 16 k-points) to 13 s (bands at 34 k-points) on 4 vCPUs (AMD EPYC), summing to 64 s."]}}